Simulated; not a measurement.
{"formula": "Ti4NiC2", "space_group": "Cmcm", "property": "surface energy and work function", "of": {"face": "(1 3 0)", "termination": "TiNi, with 2 Ti at 0.27 Å beneath it as cut"}, "method": {"name": "r²SCAN on a slab", "program": "dft", "known_error": "In our r²SCAN tests, work functions were 0.2 eV too low on average and up to 0.7 (37 faces of 16 crystals), and five elements' mean surface energies within 21% of measurement; compounds' are untested."}, "notes": ["The slab has no spin, so any moment that Ni would take up at the face is left out.", "The surface stress is rough: in our test on one face of a metal, it went from 0.8 to 1.9 N/m with the mesh and the thickness.", "The slab is bare and stoichiometric. A learned potential (PET-OMat) chose its cut and starting positions, from which r²SCAN relaxed it. A reconstruction may have been missed, and no other thickness was tried."], "values": {"surface_energy_J_per_m2": 2.11, "work_function_eV": 4.1, "tensile_surface_stress_averaged_over_directions_N_per_m": 2.2, "outer_atoms_move_out_from_slab_middle_A": {"Ti": -0.12, "Ni": -0.17}}, "structure": {"cell": {"a": 3.08, "b": 10.247, "c": 10.962}, "sites": [["Ti", "4a", 0, 0, 0], ["Ti", "4c", 0, 0.4347, 0.25], ["Ti", "8f", 0, 0.2662, 0.6085], ["Ni", "4c", 0, 0.1124, 0.25], ["C", "8f", 0, 0.3651, 0.0605]], "relaxed_in": "r²SCAN", "starting_structure": "a calculated one from the Alexandria database", "slab": {"atoms": 70, "thickness_A": 11.4, "surface_cell": {"a": 6.9, "b": 10.96, "gamma": 90.0}}}, "ground_state": {"method": "r²SCAN", "program": "dft", "energy_above_hull_meV_per_atom": 39, "magnetic_order": "none"}, "notes_on_the_results": {"notes": ["The cut breaks 34.4 Ti–Ti (2.85 to 3.21 Å), 10.6 Ti–C (2.11 to 2.17 Å) and 7.9 Ti–Ni (2.38 to 2.51 Å) bonds per nm², for the two new faces together."]}, "run_times": {"this_property": ["The learned potential PET-OMat, first guess at the structure, which DFT may not use (14 atoms): 8 s on 4 vCPUs (Intel Xeon).", "The learned potential PET-OMat, screening and relaxations of candidate slabs, 3 runs (at most 112 atoms): from 46 s (1 face) to 3.9 min (13 faces) on 16 vCPUs (AMD EPYC), summing to 6.7 min.", "r²SCAN relaxation in a fixed cell, 4 runs (cell with vacuum): from 48 s (14 atoms, 84 k-points, 5 steps) to 4.4 min (84 atoms, 24 k-points, 6 steps) on 16 vCPUs, summing to 8.6 min.", "r²SCAN single point, 8 runs: from 38 s (14 atoms, 198 k-points, cell with vacuum) to 3.5 min (84 atoms, 45 k-points, cell with vacuum) on 16 vCPUs (Intel Xeon), summing to 11 min.", "Together these used 7.1 vCPU-hours.", "These runs were for 4 cuts of its faces together."]}}